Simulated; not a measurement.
{"material": "amorphous SiO₂/largely crystalline HfO₂ with an oxide layer of 75% Ti and 25% Li", "family": "dipole layers between amorphous silica and largely crystalline hafnia", "design": {"dopant": "Li", "codopant": "Ti", "share": 75}, "added_cations_1e14_per_cm2": {"Li": 1.81, "Ti": 5.44}, "method": "Learned potentials made this structure. NEP89 quenched the two films, and PET-MAD relaxed them, and then, with every mass set to 25 u, melted the middle of the stack at 5000 K, held it at 3200 K for 4.5 ps, cooled it to 1400 K in 9 ps and then to 100 K, and relaxed it. r²SCAN at 500 eV (PAW, Γ point, dipole correction) then relaxed it for up to 12 steps, towards 0.12 eV/Å. Atoms tagged 0 stayed where the potentials put them, and those tagged 2 moved as one body. The undoped stacks' and crystalline oxides' values were calculated beforehand in the DFT code, with the same PAW files. A threshold shift is the vacuum step of a blank, which is the same stack with a layer of HfO₂, less this stack's.", "check_against_measurements": "This method missed its check: for six elements, differences between mean shifts were 0.32 V off, where 0.25 was allowed and predicting no change gives 0.44. That supports a large change's direction, and not its size. The other quantities are unchecked. No measured shift was compared for Li. Measured with Ti alone, in other stacks: about +0.25 V for 1 nm of its oxide (Maeng et al., Applied Physics Letters 96, 082905, 2010).", "limits": "There is no silicon channel, gate metal or fixed charge, and the layer was put at the interface by hand. The potentials have no explicit long-range electrostatics. PET-MAD's energies favour large dipoles more than r²SCAN's do, so it probably exaggerates differences between layers. The slab's free faces can set its gap. The melt's height is fixed by an assumed volume for each oxide, which the added thickness mostly repeats.", "note": "This is one small glass. Its step scatters from glass to glass by 0.6 to 1.2 V, depending on the layer, so only the mean of many is a prediction. A state's shares are as the DFT code divides it among the atoms, and another division would give other shares.", "zero_of_the_shifts": "The blank only adds HfO₂ to HfO₂, which should shift nothing, yet its vacuum step lies 0.26 ± 0.05 V from that of the stack with no layer, for an unknown cause. So the zero of these shifts is unsure by about that much, and those from the blank were mostly more negative than the measured ones.", "threshold_shift_of_all_cells_V": {"mean": -0.454, "standard_error": 0.077, "cells": 128, "mean_from_the_stack_with_no_layer": -0.189}, "r2SCAN": {"vacuum_step_hafnia_less_silica_eV": -0.606, "slab_gap_eV": 3.069, "highest_filled_state_shares": {"O": 0.94, "Si": 0.0, "Hf": 0.04, "Ti": 0.01, "Li": 0.0}, "lowest_empty_state_shares": {"O": 0.19, "Si": 0.0, "Hf": 0.01, "Ti": 0.79, "Li": 0.0}, "threshold_shift_V": -0.888, "largest_force_left_eV_per_angstrom": 0.109, "dopants": {"Li": {"effective_coordination_number": 4.31, "oxygen_bond_angstrom": 2.061, "share_of_its_oxygens_on_Si": 0.0, "share_of_its_oxygens_on_Hf": 0.89}, "Ti": {"effective_coordination_number": 4.04, "oxygen_bond_angstrom": 1.846, "share_of_its_oxygens_on_Si": 0.19, "share_of_its_oxygens_on_Hf": 0.57}}, "Si_O_Si_bridges": 46, "oxygens_on_one_Si": 4, "O_O_bonds": 0}, "HSE06_on_that_structure": {"vacuum_step_hafnia_less_silica_eV": -0.642, "slab_gap_eV": 4.321}, "structure_from_the_learned_potentials": {"cell_angstrom": [10.5, 10.5, 29.0], "elements": "O Si Si O O Si Si O O Si O O Si O O O O O Si O O O O O O O O O Si O O Si O O O Si Si O O O Si O O O Si O O Si O O Si Si Si O Si O O O O Si O O Si Si Si O Si Si O O O O Hf Hf O Hf Hf O O O Hf Hf O O O O O O O O O O Hf O O O Hf Hf Hf O O O O O O Hf O Hf O O O O O O O O O Hf Hf Hf O O O Hf O O O Hf O O Hf Hf Hf O O Hf O O Hf O O Hf O Hf Ti O Ti O Li Ti Ti O O O O O Ti O Ti O Li O O O O", "tags": "100010111110100100110000101010101110111100001000010111000110101000100110121112112212122212122221121221112221121211222221211111121211212222111122111111111111111111111", "positions_angstrom": [[10.286, 0.058, 10.197], [2.773, 7.508, 6.294], [5.548, 6.995, 7.098], [3.584, 1.217, 8.039], [2.538, 1.426, 10.392], [3.217, 6.475, 8.804], [10.156, 5.037, 10.867], [2.679, 2.797, 12.633], [4.525, 10.256, 10.088], [4.792, 10.086, 11.677], [7.638, 2.67, 9.335], [2.497, 7.604, 7.893], [2.444, 1.342, 12.012], [8.548, 8.969, 6.136], [0.393, 4.509, 6.873], [10.375, 8.905, 12.283], [6.854, 7.806, 7.61], [10.115, 5.268, 9.236], [3.91, 1.185, 9.58], [4.852, 8.477, 11.955], [9.142, 8.653, 8.706], [6.147, 5.694, 6.336], [2.276, 0.732, 5.906], [8.913, 0.657, 7.673], [0.589, 3.903, 11.59], [10.33, 0.14, 5.529], [0.988, 0.797, 12.437], [8.212, 4.478, 7.58], [10.261, 10.45, 11.836], [4.796, 1.503, 5.756], [8.682, 4.673, 11.322], [2.027, 4.667, 6.826], [3.304, 6.618, 10.425], [8.858, 0.46, 12.411], [5.025, 2.245, 10.058], [0.05, 9.358, 9.127], [6.127, 3.317, 9.579], [3.615, 0.321, 12.497], [6.219, 0.058, 12.267], [2.259, 7.956, 12.258], [6.69, 4.342, 7.037], [7.545, 0.778, 5.413], [4.416, 7.71, 6.142], [2.776, 3.269, 6.417], [7.496, 0.86, 11.669], [5.593, 3.934, 8.179], [2.401, 5.958, 5.858], [9.656, 5.201, 7.688], [9.346, 6.672, 7.077], [7.315, 2.421, 11.987], [8.824, 0.057, 6.141], [1.446, 3.801, 12.997], [0.817, 7.842, 11.524], [0.944, 8.291, 9.963], [1.202, 10.078, 6.234], [2.55, 5.073, 8.314], [4.798, 6.534, 8.458], [0.115, 6.416, 11.553], [1.966, 5.304, 13.342], [6.364, 1.635, 6.17], [6.226, 4.41, 10.759], [6.475, 1.238, 7.752], [7.341, 4.045, 11.899], [3.366, 1.736, 6.524], [7.773, 1.135, 8.735], [0.888, 9.844, 7.824], [3.673, 7.269, 11.872], [8.456, 7.984, 7.402], [6.737, 3.186, 5.925], [4.381, 6.439, 13.053], [7.578, 0.315, 10.111], [1.851, 8.677, 5.64], [4.473, 3.268, 19.477], [4.506, 2.184, 23.161], [4.591, 9.891, 17.886], [8.138, 3.292, 19.465], [0.983, 8.5, 19.428], [2.754, 1.035, 23.586], [4.2, 7.379, 17.633], [4.461, 4.759, 18.043], [2.752, 10.101, 22.058], [6.258, 10.1, 22.056], [9.884, 2.044, 19.365], [4.505, 3.436, 21.58], [2.741, 7.339, 19.753], [6.257, 8.727, 23.526], [9.755, 8.726, 23.538], [8.016, 8.688, 21.575], [2.838, 9.887, 19.821], [2.753, 6.288, 23.587], [6.228, 9.856, 19.922], [4.505, 0.712, 21.771], [9.753, 4.846, 22.062], [8.005, 5.964, 21.767], [6.256, 1.035, 23.585], [0.913, 4.826, 18.139], [7.934, 8.393, 19.424], [4.505, 7.434, 23.158], [2.697, 5.934, 18.232], [0.997, 8.688, 21.575], [8.007, 3.438, 21.578], [9.523, 9.847, 19.84], [6.181, 7.292, 19.504], [1.309, 2.298, 17.376], [1.004, 0.715, 21.769], [2.752, 4.847, 22.065], [4.504, 5.962, 21.772], [0.984, 3.299, 19.466], [6.267, 4.586, 19.851], [6.256, 3.476, 23.533], [2.726, 2.098, 19.597], [8.007, 0.715, 21.766], [0.917, 10.148, 18.216], [1.189, 7.342, 17.742], [1.004, 3.437, 21.582], [2.751, 8.727, 23.526], [6.255, 6.286, 23.585], [8.007, 2.182, 23.16], [6.255, 4.848, 22.062], [6.377, 5.723, 18.1], [4.506, 8.687, 21.575], [2.954, 7.491, 15.208], [4.431, 4.35, 14.726], [6.2, 0.749, 18.367], [7.757, 9.744, 17.852], [7.887, 1.822, 17.888], [9.794, 4.422, 20.08], [8.007, 7.434, 23.158], [9.814, 7.506, 15.954], [9.751, 3.474, 23.536], [9.51, 0.477, 18.083], [2.74, 0.673, 18.091], [1.002, 7.435, 23.159], [2.762, 4.626, 19.916], [9.752, 6.282, 23.587], [9.755, 10.096, 22.06], [9.755, 1.031, 23.587], [1.002, 5.963, 21.771], [4.463, 8.49, 19.441], [8.209, 4.895, 18.252], [2.599, 10.01, 16.308], [9.794, 6.175, 17.528], [2.755, 3.477, 23.537], [1.004, 2.181, 23.164], [5.903, 8.128, 14.004], [9.918, 4.67, 16.157], [3.828, 8.741, 16.219], [7.832, 7.264, 17.486], [4.558, 3.555, 16.512], [6.091, 5.009, 14.822], [0.933, 3.784, 16.18], [7.09, 4.658, 13.343], [0.847, 3.24, 14.391], [9.709, 7.353, 19.359], [6.204, 2.099, 19.794], [5.827, 6.789, 15.225], [3.176, 5.782, 14.574], [9.597, 10.102, 16.202], [8.483, 8.662, 16.082], [6.48, 4.432, 16.423], [0.833, 8.974, 16.22], [2.401, 5.01, 16.155], [5.042, 9.342, 14.929], [7.577, 8.595, 14.431], [4.556, 1.95, 17.764]]}, "structure_after_r2SCAN": {"cell_angstrom": [10.5, 10.5, 29.0], "elements": "O Si Si O O Si Si O O Si O O Si O O O O O Si O O O O O O O O O Si O O Si O O O Si Si O O O Si O O O Si O O Si O O Si Si Si O Si O O O O Si O O Si Si Si O Si Si O O O O Hf Hf O Hf Hf O O O Hf Hf O O O O O O O O O O Hf O O O Hf Hf Hf O O O O O O Hf O Hf O O O O O O O O O Hf Hf Hf O O O Hf O O O Hf O O Hf Hf Hf O O Hf O O Hf O O Hf O Hf Ti O Ti O Li Ti Ti O O O O O Ti O Ti O Li O O O O", "tags": "100010111110100100110000101010101110111100001000010111000110101000100110121112112212122212122221121221112221121211222221211111121211212222111122111111111111111111111", "positions_angstrom": [[10.269, 0.06, 10.182], [2.773, 7.508, 6.294], [5.548, 6.995, 7.098], [3.584, 1.217, 8.039], [2.518, 1.336, 10.392], [3.217, 6.475, 8.804], [10.02, 4.983, 10.849], [2.48, 2.701, 12.63], [4.501, 10.18, 10.103], [4.767, 10.007, 11.7], [7.628, 2.668, 9.334], [2.497, 7.604, 7.893], [2.395, 1.236, 12.01], [8.548, 8.969, 6.136], [0.393, 4.509, 6.873], [10.177, 8.832, 12.206], [6.854, 7.806, 7.61], [10.115, 5.268, 9.236], [3.899, 1.116, 9.585], [4.686, 8.406, 12.041], [9.142, 8.653, 8.706], [6.147, 5.694, 6.336], [2.276, 0.732, 5.906], [8.913, 0.657, 7.673], [0.41, 3.76, 11.458], [10.33, 0.14, 5.529], [0.985, 0.6, 12.443], [8.212, 4.478, 7.58], [10.19, 10.397, 11.815], [4.796, 1.503, 5.756], [8.545, 4.692, 11.381], [2.027, 4.667, 6.826], [3.247, 6.587, 10.419], [8.834, 0.514, 12.391], [5.014, 2.185, 10.04], [0.05, 9.358, 9.127], [6.097, 3.282, 9.573], [3.626, 0.304, 12.515], [6.206, -0.027, 12.233], [2.101, 7.899, 12.252], [6.69, 4.342, 7.037], [7.545, 0.778, 5.413], [4.416, 7.71, 6.142], [2.776, 3.269, 6.417], [7.444, 0.841, 11.663], [5.593, 3.934, 8.179], [2.401, 5.958, 5.858], [9.656, 5.201, 7.688], [9.346, 6.672, 7.077], [7.198, 2.394, 11.981], [8.824, 0.057, 6.141], [1.19, 3.651, 12.906], [0.675, 7.784, 11.498], [0.905, 8.261, 9.958], [1.202, 10.078, 6.234], [2.55, 5.073, 8.314], [4.798, 6.534, 8.458], [0.01, 6.349, 11.53], [1.694, 5.159, 13.224], [6.364, 1.635, 6.17], [6.134, 4.385, 10.743], [6.475, 1.238, 7.752], [7.198, 4.025, 11.932], [3.366, 1.736, 6.524], [7.773, 1.135, 8.735], [0.888, 9.844, 7.824], [3.508, 7.21, 11.884], [8.456, 7.984, 7.402], [6.737, 3.186, 5.925], [4.14, 6.334, 13.074], [7.563, 0.31, 10.1], [1.851, 8.677, 5.64], [3.787, 3.037, 19.352], [3.802, 1.919, 23.045], [3.888, 9.674, 17.812], [7.446, 3.051, 19.349], [0.307, 8.266, 19.319], [2.051, 0.771, 23.469], [3.467, 7.186, 17.536], [3.798, 4.537, 17.896], [2.049, 9.836, 21.941], [5.554, 9.835, 21.94], [9.212, 1.81, 19.223], [3.801, 3.172, 21.463], [2.058, 7.085, 19.682], [5.554, 8.462, 23.41], [9.052, 8.461, 23.421], [7.312, 8.424, 21.458], [2.132, 9.632, 19.708], [2.049, 6.023, 23.47], [5.539, 9.587, 19.813], [3.802, 0.447, 21.654], [9.049, 4.581, 21.946], [7.301, 5.7, 21.65], [5.552, 0.77, 23.468], [0.263, 4.594, 18.002], [7.246, 8.133, 19.315], [3.801, 7.17, 23.042], [2.033, 5.715, 18.147], [0.293, 8.424, 21.458], [7.304, 3.174, 21.461], [8.827, 9.596, 19.728], [5.487, 7.03, 19.343], [0.671, 2.098, 17.241], [0.3, 0.451, 21.652], [2.048, 4.583, 21.948], [3.8, 5.697, 21.655], [0.296, 3.062, 19.346], [5.585, 4.333, 19.705], [5.553, 3.212, 23.416], [2.03, 1.855, 19.491], [7.304, 0.45, 21.649], [0.227, 9.928, 18.111], [0.536, 7.118, 17.642], [0.3, 3.172, 21.466], [2.047, 8.463, 23.409], [5.551, 6.022, 23.468], [7.304, 1.917, 23.043], [5.551, 4.584, 21.945], [5.718, 5.475, 17.94], [3.802, 8.422, 21.458], [2.456, 7.324, 15.055], [3.93, 4.084, 14.636], [5.509, 0.506, 18.284], [7.074, 9.491, 17.746], [7.186, 1.574, 17.808], [9.11, 4.182, 19.946], [7.303, 7.17, 23.041], [9.194, 7.26, 15.888], [9.047, 3.209, 23.419], [8.811, 0.232, 17.984], [2.042, 0.448, 17.991], [0.298, 7.17, 23.042], [2.084, 4.375, 19.794], [9.048, 6.018, 23.47], [9.052, 9.832, 21.943], [9.051, 0.766, 23.47], [0.299, 5.698, 21.654], [3.774, 8.244, 19.346], [7.544, 4.664, 18.136], [1.929, 9.812, 16.187], [9.139, 5.916, 17.437], [2.051, 3.212, 23.421], [0.3, 1.917, 23.048], [5.327, 7.748, 14.115], [9.292, 4.407, 16.017], [3.192, 8.575, 16.16], [7.182, 7.019, 17.372], [4.032, 3.226, 16.404], [5.614, 4.672, 14.796], [0.332, 3.58, 16.048], [6.788, 4.586, 13.359], [0.442, 3.112, 14.228], [9.032, 7.109, 19.237], [5.498, 1.844, 19.709], [5.242, 6.392, 15.399], [2.747, 5.579, 14.6], [8.923, 9.871, 16.1], [7.852, 8.4, 16.008], [5.902, 3.985, 16.364], [0.169, 8.742, 16.115], [1.784, 4.858, 16.035], [4.596, 9.073, 15.03], [7.024, 8.182, 14.332], [3.879, 1.719, 17.667]]}, "run_times": ["melt and quench of 2 cells with the learned potential PET-MAD, 64 runs (165 atoms): 2,270 to 5,485 s each on 4 vCPUs (AMD EPYC, Intel Xeon).", "r²SCAN relaxation, 128 runs (165 atoms): 124 to 843 s each on 16 vCPUs (AMD EPYC, Intel Xeon).", "HSE06 single point, 4 runs (165 atoms): 485 to 1,230 s each on 16 vCPUs (AMD EPYC, Intel Xeon)."]}